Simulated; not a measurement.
{"formula": "Fe3Se4", "space_group": "C2/m", "property": "magnetocrystalline anisotropy and orbital moments", "method": {"name": "r²SCAN with spin–orbit coupling, in the projected form, by second variation, summed by tetrahedra, without the spins' canting", "program": "dft", "known_error": "On 20 ferromagnetic metals in our tests, given their measured structures and orders, it had the measured easy direction for 16 and the anisotropy constant within a factor of two for 10, but another order can reverse its sign. r²SCAN has no unique form for spins that can tilt. On 60 random magnets with small cells, in the DFT code but with smearing, older PAW data and coarser k-meshes, the spin–orbit part in its multicollinear form, which we trust less, differed from the projected form's by a median of 21%, and had the other sign for 6."}, "notes": ["These values belong to the calculated collinear order, which may well not be the real one, and another order would have others.", "The anisotropy is for 0 K, and includes the dipolar energy. We haven't tested the orbital moments against measurements.", "The remaining notes are on the crystal's structure and ground state.", "A real form can lie above another if it is made at high pressure or temperature. DFT can also misrank two forms, as r²SCAN puts rutile above anatase, and hcp Co above bcc.", "Without a U, r²SCAN can turn an insulating sulfide or selenide with moments into a metal, as r²SCAN did GaV₄S₈ in our tests, though most such metals had no gap in HSE06 either.", "r²SCAN can give a metal moments that are too large, or that the real one lacks, and can choose the wrong order."], "caution": "The crystal's structure or ground state is in some doubt; see the notes after the results.", "structure": {"cell": {"a": 14.853, "b": 3.445, "c": 7.17, "beta": 128.33}, "sites": [["Fe", "2a", 0, 0, 0], ["Fe", "4i", 0.227, 0, 0.3106], ["Se", "4i", 0.1226, 0, 0.4731], ["Se", "4i", 0.3764, 0, 0.0098]], "relaxed_in": "r²SCAN", "starting_structure": "a measured one from the Crystallography Open Database"}, "values": {"anisotropy_constant_MJ_per_m3": 0.67, "anisotropy_energy_meV_per_magnetic_atom": 0.2, "easy_axis": "[0.27 1 0.77]", "hard_axis": "[0.86 1 −0.86]", "direction_is_clear_of_the_k_point_error": true, "orbital_moments_μB": {"spins along [0.27 1 0.77]": {"Fe1": 0.074, "Fe2": 0.083, "Se1": 0.003, "Se2": 0.003}, "spins along [−0.23 1 −0.45]": {"Fe1": 0.063, "Fe2": 0.074, "Se1": -0.003, "Se2": -0.001}}}, "ground_state": {"method": "r²SCAN", "program": "dft", "energy_above_hull_meV_per_atom": 83, "magnetic_order": "antiferromagnetic"}, "notes_on_the_results": {"notes": ["In the calculated order, spins are parallel out to 2.65 Å, and opposed in half of the Fe2–Fe2 pairs at 2.92 Å and in all of the Fe1–Fe1 pairs at 3.45 Å. An element's sites are numbered as they come in the structure. The real crystal's pattern can be another.", "Spin–orbit coupling is added to the collinear state by second variation. In r²SCAN the spin moments within atomic spheres are Fe1 ±3.27, Fe2 ±3.11, Se1 ±0.09 μB.", "The easiest direction is [0.27 1 0.77]. Spins along [−0.23 1 −0.45] cost 0.199 meV per magnetic atom more, and along [0.86 1 −0.86], the hardest, 0.548. The barrier between the first two is K = 0.67 MJ/m³, to within about 0.02 from the k-points and how they are summed. The order has less symmetry than the crystal, and this is for the domain whose spins are reversed by the shortest step along [1 −1 2] and kept by that along [112].", "In meV per magnetic atom, the energy along [−0.23 1 −0.45] less that along [0.27 1 0.77] is made of +0.139 from spin–orbit coupling in second variation with smearing, +0.006 from removing the smearing and +0.054 from the dipolar fields between the atoms (without a sample's shape). Half the change in each element's spin–orbit energy is Fe +0.135, Se +0.002. That splits what two elements cause together equally between them, and would add up to the first part if second order were exact.", "Orbital moments are means over a site's atoms, projected on orthogonalised (Löwdin) atomic orbitals, in second variation, and positive where parallel to the atom's spin.", "The dipolar part is summed over the spin density of the run without spin–orbit coupling. It leaves out each atom's field on itself, taking an atom to be all the points that lie nearest to it.", "In its projected form, r²SCAN sees the spin density only along the direction that is being tested, so a tilt of the spins away from that direction has no exchange field. Symmetry lets the spins cant when they lie along some of these directions. The projected form leaves out the energy of that canting, which can exceed the whole anisotropy, and reverse its sign.", "The finest k-mesh has 1,152 points. The directions' energies are summed on it by tetrahedra, which have no smearing but converge more slowly with the k-mesh. The density, the spin and orbital moments and the elements' shares have a Gaussian smearing of 0.1 eV. The PAW data and the cutoff, of 561 eV, are the defaults of the DFT code.", "The remaining notes are on the crystal's structure and ground state.", "The crystal's relaxation moved far from the starting structure.", "Its volume ends 16% larger and its cell's a ends 17% longer than in the measured structure from which it began, which is beyond the usual error.", "Another structure of this formula, one built by analogy with a form of Co₃Se₄, in space group Fd-3m, lies 26 meV per atom below the crystal.", "Another structure of this formula, a measured one (COD 1527086) in space group C2/m too but with its atoms arranged differently, lies 13 meV per atom above the crystal.", "In its magnetic order, a distortion strains the crystal by up to 0.3% and shifts atoms by up to 0.04 Å, which is averaged out in the structure that is given."]}, "run_times": {"this_property": ["r²SCAN single point (14 atoms, 144 k-points, spin-polarised): 43 s on 16 vCPUs (Intel Xeon).", "NumPy and SciPy, dipolar sum over the spin density: 6 s on 16 vCPUs (Intel Xeon).", "r²SCAN single point with force-theorem magnetic anisotropy, continued from the converged state (14 atoms, 144 k-points, 1,152-point k-mesh for the non-self-consistent bands, spin-polarised): 15 min on 16 vCPUs (Intel Xeon).", "Together these used 4.1 vCPU-hours."]}}